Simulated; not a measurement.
{"material": "amorphous SiO₂/largely crystalline HfO₂ with an oxide layer of 50% Sc and 50% V", "family": "dipole layers between amorphous silica and largely crystalline hafnia", "design": {"dopant": "Sc", "codopant": "V", "share": 50}, "added_cations_1e14_per_cm2": {"Sc": 3.63, "V": 3.63}, "method": "Learned potentials made this structure. NEP89 quenched the two films, and PET-MAD relaxed them, and then, with every mass set to 25 u, melted the middle of the stack at 5000 K, held it at 3200 K for 4.5 ps, cooled it to 1400 K in 9 ps and then to 100 K, and relaxed it. r²SCAN at 500 eV (PAW, Γ point, dipole correction) then relaxed it for up to 12 steps, towards 0.12 eV/Å. Atoms tagged 0 stayed where the potentials put them, and those tagged 2 moved as one body. The undoped stacks' and crystalline oxides' values were calculated beforehand in the DFT code, with the same PAW files. A threshold shift is the vacuum step of a blank, which is the same stack with a layer of HfO₂, less this stack's.", "check_against_measurements": "This method missed its check: for six elements, differences between mean shifts were 0.32 V off, where 0.25 was allowed and predicting no change gives 0.44. That supports a large change's direction, and not its size. The other quantities are unchecked. Measured with Sc alone, in other stacks: −0.05 V for a whole film of its oxide, with fixed charge taken out (Adachi et al., ECS Transactions 11(4), 157, 2007). No measured shift was compared for V.", "limits": "There is no silicon channel, gate metal or fixed charge, and the layer was put at the interface by hand. The potentials have no explicit long-range electrostatics. PET-MAD's energies favour large dipoles more than r²SCAN's do, so it probably exaggerates differences between layers. The slab's free faces can set its gap. The melt's height is fixed by an assumed volume for each oxide, which the added thickness mostly repeats.", "note": "This is one small glass. Its step scatters from glass to glass by 0.6 to 1.2 V, depending on the layer, so only the mean of many is a prediction. A state's shares are as the DFT code divides it among the atoms, and another division would give other shares.", "zero_of_the_shifts": "The blank only adds HfO₂ to HfO₂, which should shift nothing, yet its vacuum step lies 0.26 ± 0.05 V from that of the stack with no layer, for an unknown cause. So the zero of these shifts is unsure by about that much, and those from the blank were mostly more negative than the measured ones. This layer's mean shift is negative from the blank and positive from the stack with no layer, so the calculation doesn't show which way it moves a threshold.", "threshold_shift_of_all_cells_V": {"mean": -0.174, "standard_error": 0.071, "cells": 126, "mean_from_the_stack_with_no_layer": 0.092}, "r2SCAN": {"vacuum_step_hafnia_less_silica_eV": -1.942, "slab_gap_eV": 3.04, "highest_filled_state_shares": {"O": 0.94, "Si": 0.0, "Hf": 0.03, "V": 0.01, "Sc": 0.02}, "lowest_empty_state_shares": {"O": 0.27, "Si": 0.0, "Hf": 0.06, "V": 0.66, "Sc": 0.01}, "threshold_shift_V": 0.851, "largest_force_left_eV_per_angstrom": 0.119, "dopants": {"Sc": {"effective_coordination_number": 4.73, "oxygen_bond_angstrom": 2.062, "share_of_its_oxygens_on_Si": 0.17, "share_of_its_oxygens_on_Hf": 0.67}, "V": {"effective_coordination_number": 3.91, "oxygen_bond_angstrom": 1.712, "share_of_its_oxygens_on_Si": 0.0, "share_of_its_oxygens_on_Hf": 0.75}}, "Si_O_Si_bridges": 46, "oxygens_on_one_Si": 4, "O_O_bonds": 0}, "structure_from_the_learned_potentials": {"cell_angstrom": [10.5, 10.5, 30.0], "elements": "O O O Si O O Si Si O O O O O O Si O O Si Si O O O Si O O Si Si Si Si O O O Si Si O O O O O O O O O Si O Si O O O O O O Si Si Si O Si O Si O Si O O Si O Si Si O O O O O O O Hf Hf O O O Hf O O O Hf O Hf Hf O O O O Hf O Hf O O Hf O Hf O Hf O O Hf O Hf O O O O O O Hf O O O O Hf Hf Hf O O O O O Hf O Hf O O O Hf Hf Hf O O Hf O Hf O O O O O O O V V O O O O O V O O Sc O O O V Sc O O Sc O O Sc", "tags": "010101000100110001111001111100000010100001110011001100111000000011110011212111122111122221111111211112222122122221112211222111121211211221221121111111111111111111111111", "positions_angstrom": [[1.491, 1.993, 9.094], [2.149, 4.301, 10.492], [9.067, 2.102, 5.588], [4.891, 9.207, 11.761], [9.126, 8.83, 7.745], [2.57, 6.187, 12.343], [10.117, 4.784, 8.469], [3.852, 3.66, 6.757], [1.049, 8.034, 7.812], [5.037, 8.206, 10.52], [8.272, 7.332, 5.745], [5.706, 0.946, 8.315], [7.318, 2.181, 9.999], [0.309, 10.124, 9.346], [5.2, 6.271, 7.371], [8.322, 10.027, 5.55], [3.523, 3.583, 8.317], [0.676, 0.984, 10.188], [2.026, 4.677, 12.071], [0.457, 4.553, 12.447], [8.858, 8.975, 12.097], [2.605, 4.09, 5.844], [10.39, 8.672, 8.748], [1.35, 0.599, 11.607], [9.241, 6.407, 12.164], [8.413, 2.213, 11.206], [7.639, 10.0, 11.725], [9.621, 4.85, 11.63], [1.323, 4.971, 6.219], [8.034, 4.657, 5.942], [4.728, 7.453, 6.366], [4.507, 6.543, 8.819], [7.152, 0.854, 9.066], [3.943, 8.838, 6.661], [2.498, 7.772, 10.283], [4.949, 4.838, 6.667], [9.933, 4.871, 10.048], [9.481, 3.463, 7.766], [6.614, 1.457, 5.869], [8.233, 0.871, 7.847], [0.058, 4.29, 5.48], [7.408, 10.093, 10.094], [5.552, 2.454, 12.456], [3.879, 7.868, 9.442], [1.112, 4.947, 7.847], [1.286, 8.006, 6.2], [9.831, 1.846, 10.523], [3.681, 2.327, 10.591], [4.82, 10.1, 6.235], [6.773, 6.34, 7.632], [8.509, 3.7, 11.888], [10.025, 7.73, 10.014], [9.26, 3.594, 6.148], [5.319, 1.043, 6.724], [2.677, 3.047, 9.58], [6.73, 7.309, 14.196], [4.384, 1.559, 11.797], [9.29, 6.03, 7.83], [9.034, 8.709, 6.121], [0.013, 8.662, 5.472], [8.076, 6.075, 6.749], [2.578, 8.879, 5.811], [1.52, 6.485, 5.722], [8.101, 0.973, 6.224], [5.686, 2.394, 19.088], [2.373, 7.7, 11.894], [9.884, 7.84, 11.6], [0.843, 8.148, 12.316], [3.565, 8.89, 8.24], [4.25, 2.17, 6.328], [6.337, 9.36, 12.482], [8.039, 0.989, 12.234], [6.898, 5.422, 23.822], [4.855, 4.865, 18.738], [4.185, 5.659, 23.922], [4.682, 9.247, 20.292], [0.359, 0.006, 17.827], [7.506, 7.096, 19.219], [0.375, 1.891, 21.753], [4.302, 1.756, 23.961], [8.209, 0.307, 23.964], [0.455, 2.374, 19.03], [7.367, 4.199, 17.749], [9.912, 0.913, 19.917], [3.579, 1.242, 13.228], [6.967, 7.349, 23.136], [1.403, 3.615, 22.353], [5.264, 7.372, 24.355], [10.483, 3.539, 23.941], [9.434, 9.331, 19.462], [0.133, 7.82, 17.67], [9.266, 9.241, 17.087], [2.992, 0.767, 16.856], [1.037, 8.656, 19.274], [8.487, 1.252, 21.52], [9.039, 0.511, 16.0], [9.56, 9.129, 23.757], [10.236, 5.977, 15.456], [3.559, 4.997, 16.866], [7.008, 4.203, 20.561], [3.704, 5.956, 20.145], [8.026, 8.107, 24.529], [8.312, 6.232, 21.991], [9.176, 5.159, 23.516], [5.693, 2.006, 22.529], [1.208, 1.644, 16.84], [2.716, 2.165, 22.88], [4.896, 5.446, 22.107], [4.883, 8.864, 16.522], [2.331, 5.071, 23.359], [2.98, 0.048, 24.121], [8.485, 9.062, 22.047], [6.387, 3.927, 22.374], [3.494, 8.733, 12.554], [2.765, 7.447, 20.993], [2.339, 4.326, 20.654], [10.259, 6.819, 24.002], [4.175, 8.986, 23.591], [6.339, 7.642, 17.651], [9.033, 5.123, 16.82], [4.633, 3.706, 24.436], [5.493, 0.066, 24.082], [8.02, 3.346, 23.42], [4.95, 7.468, 19.363], [0.274, 7.288, 20.563], [8.822, 7.643, 20.499], [1.983, 3.573, 17.273], [9.387, 1.851, 23.298], [2.789, 3.763, 13.108], [0.208, 0.401, 23.909], [2.49, 5.823, 18.558], [4.406, 3.199, 13.969], [6.829, 0.166, 22.456], [1.126, 4.276, 18.95], [8.39, 1.32, 18.527], [2.879, 7.399, 23.817], [1.689, 0.269, 22.388], [2.359, 9.192, 15.343], [1.295, 6.876, 22.61], [5.8, 8.82, 22.188], [6.354, 10.39, 20.408], [0.077, 5.136, 22.005], [0.837, 8.845, 22.725], [3.5, 9.896, 21.798], [1.152, 10.342, 20.44], [7.27, 9.422, 17.613], [8.368, 1.809, 16.82], [6.288, 3.914, 19.0], [4.48, 10.253, 18.672], [8.089, 7.126, 16.633], [5.42, 6.139, 16.426], [2.603, 6.167, 15.723], [9.904, 8.591, 15.241], [6.22, 5.865, 14.834], [7.73, 5.081, 15.022], [9.989, 5.205, 18.53], [1.156, 7.459, 15.935], [4.668, 0.145, 11.1], [5.268, 5.022, 13.719], [4.347, 3.476, 15.883], [3.353, 9.547, 16.766], [6.273, 0.574, 18.411], [9.532, 3.118, 16.51], [2.594, 8.571, 17.977], [8.791, 7.103, 14.6], [1.12, 1.369, 14.922], [6.742, 1.723, 16.547], [1.866, 0.253, 13.565]]}, "structure_after_r2SCAN": {"cell_angstrom": [10.5, 10.5, 30.0], "elements": "O O O Si O O Si Si O O O O O O Si O O Si Si O O O Si O O Si Si Si Si O O O Si Si O O O O O O O O O Si O Si O O O O O O Si Si Si O Si O Si O Si O O Si O Si Si O O O O O O O Hf Hf O O O Hf O O O Hf O Hf Hf O O O O Hf O Hf O O Hf O Hf O Hf O O Hf O Hf O O O O O O Hf O O O O Hf Hf Hf O O O O O Hf O Hf O O O Hf Hf Hf O O Hf O Hf O O O O O O O V V O O O O O V O O Sc O O O V Sc O O Sc O O Sc", "tags": "010101000100110001111001111100000010100001110011001100111000000011110011212111122111122221111111211112222122122221112211222111121211211221221121111111111111111111111111", "positions_angstrom": [[1.491, 1.993, 9.094], [2.15, 4.28, 10.495], [9.067, 2.102, 5.588], [4.886, 9.185, 11.744], [9.126, 8.83, 7.745], [2.544, 6.162, 12.325], [10.117, 4.784, 8.469], [3.852, 3.66, 6.757], [1.049, 8.034, 7.812], [5.071, 8.168, 10.521], [8.272, 7.332, 5.745], [5.706, 0.946, 8.315], [7.332, 2.171, 10.002], [0.278, 10.132, 9.321], [5.2, 6.271, 7.371], [8.322, 10.027, 5.55], [3.523, 3.583, 8.317], [0.67, 0.985, 10.148], [2.03, 4.643, 12.074], [0.462, 4.502, 12.455], [8.808, 8.906, 12.077], [2.605, 4.09, 5.844], [10.39, 8.672, 8.748], [1.378, 0.559, 11.524], [9.266, 6.387, 12.134], [8.431, 2.204, 11.202], [7.638, 10.004, 11.716], [9.639, 4.818, 11.627], [1.323, 4.971, 6.219], [8.034, 4.657, 5.942], [4.728, 7.453, 6.366], [4.507, 6.543, 8.819], [7.152, 0.854, 9.066], [3.943, 8.838, 6.661], [2.513, 7.766, 10.276], [4.949, 4.838, 6.667], [9.952, 4.861, 10.05], [9.481, 3.463, 7.766], [6.614, 1.457, 5.869], [8.233, 0.871, 7.847], [0.058, 4.29, 5.48], [7.401, 10.09, 10.091], [5.609, 2.305, 12.373], [3.897, 7.87, 9.441], [1.112, 4.947, 7.847], [1.286, 8.006, 6.2], [9.851, 1.866, 10.515], [3.708, 2.324, 10.555], [4.82, 10.1, 6.235], [6.773, 6.34, 7.632], [8.512, 3.687, 11.888], [10.033, 7.714, 9.995], [9.26, 3.594, 6.148], [5.319, 1.043, 6.724], [2.679, 3.041, 9.572], [6.64, 7.268, 13.823], [4.38, 1.488, 11.725], [9.29, 6.03, 7.83], [9.034, 8.709, 6.121], [0.013, 8.662, 5.472], [8.076, 6.075, 6.749], [2.578, 8.879, 5.811], [1.52, 6.485, 5.722], [8.101, 0.973, 6.224], [5.551, 2.462, 18.733], [2.378, 7.677, 11.882], [9.89, 7.825, 11.571], [0.843, 8.14, 12.287], [3.565, 8.89, 8.24], [4.25, 2.17, 6.328], [6.304, 9.464, 12.48], [8.116, 0.964, 12.229], [6.792, 5.502, 23.468], [4.803, 4.971, 18.434], [4.08, 5.739, 23.568], [4.56, 9.324, 19.945], [0.263, 0.074, 17.526], [7.413, 7.147, 18.877], [0.264, 1.979, 21.4], [4.196, 1.837, 23.607], [8.104, 0.388, 23.61], [0.361, 2.457, 18.695], [7.303, 4.2, 17.409], [9.801, 0.997, 19.571], [3.58, 1.208, 13.165], [6.861, 7.43, 22.781], [1.298, 3.695, 21.998], [5.158, 7.452, 24.0], [10.378, 3.62, 23.587], [9.312, 9.412, 19.127], [0.022, 7.892, 17.361], [9.156, 9.323, 16.77], [2.903, 0.872, 16.5], [0.939, 8.753, 18.929], [8.377, 1.326, 21.171], [8.942, 0.604, 15.704], [9.454, 9.21, 23.403], [10.151, 6.055, 15.165], [3.472, 5.1, 16.566], [6.926, 4.24, 20.211], [3.636, 6.049, 19.815], [7.92, 8.188, 24.174], [8.207, 6.312, 21.636], [9.07, 5.239, 23.161], [5.587, 2.086, 22.174], [1.095, 1.745, 16.545], [2.61, 2.246, 22.525], [4.79, 5.526, 21.753], [4.781, 8.982, 16.162], [2.226, 5.152, 23.004], [2.875, 0.129, 23.767], [8.379, 9.143, 21.692], [6.282, 4.008, 22.019], [3.515, 8.676, 12.547], [2.717, 7.556, 20.657], [2.256, 4.414, 20.321], [10.153, 6.899, 23.647], [4.069, 9.066, 23.237], [6.246, 7.712, 17.322], [8.963, 5.181, 16.513], [4.527, 3.787, 24.082], [5.388, 0.147, 23.727], [7.915, 3.426, 23.066], [4.863, 7.556, 19.007], [0.194, 7.374, 20.23], [8.735, 7.708, 20.143], [1.903, 3.666, 16.942], [9.281, 1.931, 22.944], [2.819, 3.726, 13.089], [0.102, 0.482, 23.554], [2.412, 5.911, 18.236], [4.46, 3.107, 13.874], [6.724, 0.246, 22.101], [1.057, 4.354, 18.62], [8.27, 1.415, 18.19], [2.773, 7.48, 23.463], [1.583, 0.35, 22.034], [2.221, 9.267, 15.078], [1.19, 6.957, 22.256], [5.694, 8.901, 21.834], [6.218, 10.477, 20.042], [-0.034, 5.212, 21.648], [0.732, 8.926, 22.37], [3.403, 10.01, 21.448], [1.035, 10.427, 20.1], [7.157, 9.496, 17.277], [8.259, 1.913, 16.486], [6.201, 3.964, 18.65], [4.353, 10.321, 18.312], [7.987, 7.191, 16.312], [5.326, 6.232, 16.102], [2.524, 6.256, 15.408], [9.796, 8.668, 14.948], [6.141, 5.852, 14.531], [7.661, 5.102, 14.755], [9.915, 5.276, 18.221], [1.055, 7.527, 15.63], [4.57, 0.07, 11.01], [5.256, 4.94, 13.427], [4.394, 3.561, 15.744], [3.269, 9.648, 16.478], [6.146, 0.645, 18.039], [9.48, 3.187, 16.194], [2.513, 8.643, 17.673], [8.682, 7.17, 14.311], [0.954, 1.465, 14.657], [6.632, 1.792, 16.176], [1.822, 0.262, 13.46]]}, "run_times": ["melt and quench of 2 cells with the learned potential PET-MAD, 64 runs (168 atoms): 1,994 to 5,073 s each on 4 vCPUs (AMD EPYC, Intel Xeon).", "r²SCAN relaxation, 128 runs (168 atoms): 128 to 999 s each on 16 vCPUs (AMD EPYC, Intel Xeon).", "HSE06 single point, 4 runs (168 atoms): 721 to 1,553 s each on 16 vCPUs (AMD EPYC, Intel Xeon)."]}